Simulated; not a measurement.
{"material": "Yb₃Ge₅ on AlGaSb₂(001)", "family": "semiconductors under one contact", "design": {"semiconductor": "AlGaSb2", "face": "(001)", "contact": "Yb3Ge5"}, "name": "Yb₃Ge₅ on AlGaSb₂(001)", "semiconductor": "AlGaSb2", "semiconductor_face": "(001)", "contact": "Yb3Ge5", "contact_structure": "AlB₂ type with ordered vacancies", "contact_space_group": "P-62m", "spin": "none, so any magnetic order is left out", "terminating_element": null, "segregated_element": null, "method": "Periodic cells of alternating semiconductor and contact, each with two interfaces and its own orientation of the contact, which takes the strain. The learned potential PET-MAD chose each cell's endings and arrangement. Our DFT code then relaxed all but the semiconductor's middle in r²SCAN (PAW, 480 eV). A barrier joins r²SCAN's Fermi level to the bulk's HSE06 band edges through the electrostatic potential in that middle, with spin–orbit coupling in the valence edge. It and the interface energy are means of the cell's two interfaces. The interface energy is against the bulk semiconductor and the strained contact, whose strain energy is r²SCAN's, at the chemical potentials given, which are in the middle of any range that is left free, and against the pure element for any added atoms. What any stress in that crystal adds to their difference is taken out. The comparison with measurements doesn't test that strain energy. The interface energy with no reservoir has each cell at the potentials that favour it least, of those that the two crystals allow with the difference between the two mixed elements held as given. A relaxation has settled once its forces are under 0.12 eV/Å and the next step promises under 0.03 eV, or once they are under 0.35 eV/Å and two steps have gained under 0.03 eV.", "check_against_measurements": {"summary": "The calculated electron barriers were compared with 84 published values, for cleanly laid metals and a few silicides on 16 semiconductors, and their difference between two semiconductors under one contact was 0.42 eV off (root mean square), or 0.38 eV without two partly finished cases. Diamond, SiC, GaN and ZnO were then set aside, as their barriers had been 0.6 to 1.2 eV off in separate checks of changing the contact, and on the other eleven it was 0.30 eV off, against 0.58 eV for predicting none, with barriers that were 0.16 eV too low on average, and nearly 0.4 eV on ZnS, ZnTe and CdTe. The difference between two contacts on one III–V crystal was worse than predicting none, and so was that between two nitrides or other such compounds on Si or Ge. On Ge, counting a later comparison, six of the seven contacts that were calculated under 0.35 eV measure 0.49 to 0.60. The ordered alloys, InAs, GaSb, AlSb, AlP, BP, BAs, BeTe, CdSe, the polar faces of CdS, compound contacts on any of these but Si and Ge, hole barriers, interface energies and the effect of changing the face are unchecked.", "properties": {"electron barrier": {"bar": "missed, with an error in a change of 0.42 eV, against a bar of 0.40 and 1.50 for predicting no change, once two partly finished cases are counted", "least_change_taken_as_resolved": "0.45 eV"}}, "failed": {"a barrier's change between two contacts on one III–V crystal": "an error in a change of 0.22 eV, against a bar of 0.40 and 0.17 for predicting no change", "a barrier's change between two nitrides or other such compounds on Si or Ge": "an error in a change of 0.36 eV, against a bar of 0.40 and 0.26 for predicting no change"}}, "notes": ["with one cell, the barrier is that of the arrangement found, and another search could give a different one", "every interface is clean and at 0 K; the search lets the outer 3 to 4 Å of each crystal mix, which for a reactive metal can take up most or all of the contact, as that may be only 11 Å thick", "the search is short and can miss the lowest arrangement, and the barriers have no image lowering or band bending", "the k-mesh is shifted to leave out the zone's centre, so states at a band's very edge aren't sampled; a negative barrier means that the Fermi level lies in the band, and its size is rough", "VASP supplied the band edges' small steps from the k-mesh to the true extrema, and the spin–orbit shift", "the two mixed elements' chemical potentials differ as the energies of formation of AlSb and GaSb do, or as nearly as the contact allows", "AlGaSb₂ is an ordered crystal, which stands for the alloy with equal parts", "a parent compound's calculated gap is 0.2 to 0.4 eV too narrow, so this crystal's is probably narrower than the real alloy's"], "caution": "Some of these results are doubtful; see the notes after them.", "electron_barrier_eV": 0.69, "hole_barrier_eV": 0.16, "hse06_band_gap_eV": 0.85, "interface_energy_J_per_m2": 0.17, "interface_energy_with_no_reservoir_J_per_m2": 0.65, "values_are": "means over the cells", "cells_without_a_result": 0, "barrier_standard_error_eV": 0.14, "barrier_standard_error_is": "from the 0.14 eV by which such a contact's cells usually scatter", "chemical_potentials_against_the_elements_eV": {"Al": -0.3, "Ga": -0.23, "Sb": -0.23, "Yb": -0.88, "Ge": -0.53}, "cells": [{"contact_face": "(10-10)", "contact_strains_percent": [4.2, -4.8], "area_angstrom2": 114.0, "formula": "Al24Ga24Ge38Sb54Yb29", "electron_barrier_eV": 0.69, "hole_barrier_eV": 0.16, "interface_energy_J_per_m2": 0.17, "k_mesh": [4, 2, 1], "largest_force_eV_per_angstrom": 0.079, "relaxation_settled": true, "thickest_mixed_layer_angstrom": 0.7, "contact_atoms": 67, "contact_atoms_over_3.6_angstrom_from_the_semiconductors": 46, "structure_from_the_learned_potential": {"lattice_angstrom": [[8.716, 0.0, 0.0], [0.0, 13.075, 0.0], [4.363, -0.021, 41.127]], "species": ["Yb", "Yb", "Ge", "Ge", "Ge", "Ge", "Ge", "Ge", "Ge", "Ge", "Yb", "Yb", "Yb", "Yb", "Yb", "Yb", "Ge", "Sb", "Sb", "Sb", "Sb", "Sb", "Sb", "Al", "Al", "Al", "Al", "Al", "Al", "Sb", "Sb", "Sb", "Sb", "Sb", "Sb", "Ga", "Ga", "Ga", "Ga", "Ga", "Ga", "Sb", "Sb", "Sb", "Sb", "Sb", "Sb", "Al", "Al", "Al", "Al", "Al", "Al", "Sb", "Sb", "Sb", "Sb", "Sb", "Sb", "Ga", "Ga", "Ga", "Ga", "Ga", "Ga", "Sb", "Sb", "Sb", "Sb", "Sb", "Sb", "Al", "Al", "Al", "Al", "Al", "Al", "Sb", "Sb", "Sb", "Sb", "Sb", "Sb", "Ga", "Ga", "Ga", "Ga", "Ga", "Ga", "Sb", "Sb", "Sb", "Sb", "Sb", "Sb", "Al", "Al", "Al", "Al", "Al", "Al", "Sb", "Sb", "Sb", "Sb", "Sb", "Sb", "Ga", "Ga", "Ga", "Ga", "Ga", "Ga", "Sb", "Sb", "Sb", "Sb", "Yb", "Sb", "Sb", "Yb", "Yb", "Yb", "Yb", "Ge", "Ge", "Ge", "Ge", "Ge", "Ge", "Ge", "Ge", "Ge", "Yb", "Yb", "Yb", "Yb", "Yb", "Yb", "Yb", "Yb", "Ge", "Ge", "Ge", "Ge", "Ge", "Ge", "Ge", "Ge", "Yb", "Yb", "Yb", "Yb", "Ge", "Ge", "Ge", "Ge", "Ge", "Ge", "Ge", "Ge", "Ge", "Ge", "Ge", "Ge", "Yb", "Yb", "Yb", "Yb"], "cartesian_positions_angstrom": [[0.008, 4.378, -16.542], [4.371, 4.384, -16.526], [2.191, 12.753, -16.088], [6.551, 12.756, -16.073], [6.616, 6.559, -16.104], [2.119, 6.559, -16.101], [6.605, 2.208, -16.067], [2.128, 2.205, -16.067], [6.546, 9.089, -16.095], [2.188, 9.09, -16.102], [0.008, 10.906, -14.288], [4.363, 10.94, -14.268], [4.362, 1.516, -14.06], [4.368, 7.334, -14.162], [0.012, 6.79, -13.72], [0.007, 1.932, -13.724], [4.367, 4.44, -13.585], [2.159, 12.992, -12.4], [6.566, 12.995, -12.402], [2.164, 8.811, -12.406], [6.568, 8.81, -12.408], [6.673, 4.361, -12.286], [2.059, 4.36, -12.287], [2.178, 2.103, -10.778], [6.542, 2.104, -10.778], [6.538, 6.624, -10.786], [2.186, 6.624, -10.786], [2.169, 10.898, -10.759], [6.548, 10.899, -10.761], [4.359, 2.167, -9.24], [0.002, 2.153, -9.224], [4.361, 6.55, -9.242], [0.003, 6.57, -9.234], [4.359, 10.895, -9.227], [-0.0, 10.896, -9.208], [-0.001, -0.011, -7.681], [8.716, 4.365, -7.713], [8.716, 8.726, -7.683], [4.358, -0.009, -7.696], [4.358, 4.36, -7.709], [4.358, 8.723, -7.696], [6.537, 13.075, -6.152], [6.537, 4.358, -6.152], [6.537, 8.716, -6.152], [2.179, 0.0, -6.152], [2.179, 4.358, -6.152], [2.179, 8.716, -6.152], [6.537, 10.896, -4.608], [6.537, 2.179, -4.608], [6.537, 6.537, -4.608], [2.179, 10.896, -4.608], [2.179, 2.179, -4.608], [2.179, 6.537, -4.608], [0.0, 10.896, -3.064], [8.716, 2.179, -3.064], [8.716, 6.537, -3.064], [4.358, 10.896, -3.064], [4.358, 2.179, -3.064], [4.358, 6.537, -3.064], [0.0, 0.0, -1.532], [8.716, 4.358, -1.532], [8.716, 8.716, -1.532], [4.358, 0.0, -1.532], [4.358, 4.358, -1.532], [4.358, 8.716, -1.532], [6.537, 13.075, 0.0], [6.537, 4.358, 0.0], [6.537, 8.716, 0.0], [2.179, 0.0, 0.0], [2.179, 4.358, 0.0], [2.179, 8.716, 0.0], [6.537, 10.896, 1.544], [6.537, 2.179, 1.544], [6.537, 6.537, 1.544], [2.179, 10.896, 1.544], [2.179, 2.179, 1.544], [2.179, 6.537, 1.544], [0.0, 10.896, 3.088], [8.716, 2.179, 3.088], [8.716, 6.537, 3.088], [4.358, 10.896, 3.088], [4.358, 2.179, 3.088], [4.358, 6.537, 3.088], [0.0, 0.0, 4.62], [8.716, 4.358, 4.62], [8.716, 8.716, 4.62], [4.358, 0.0, 4.62], [4.358, 4.358, 4.62], [4.358, 8.716, 4.62], [6.537, 13.075, 6.152], [6.537, 4.358, 6.152], [6.537, 8.716, 6.152], [2.179, 0.0, 6.152], [2.179, 4.358, 6.152], [2.179, 8.716, 6.152], [6.52, 10.895, 7.731], [6.566, 2.21, 7.715], [6.568, 6.506, 7.716], [2.194, 10.895, 7.713], [2.135, 2.161, 7.67], [2.137, 6.555, 7.668], [4.324, 6.394, 9.162], [4.323, 2.314, 9.162], [0.011, 10.89, 9.245], [0.025, 6.482, 9.278], [0.021, 2.228, 9.279], [4.345, 10.892, 9.303], [4.367, 8.479, 10.708], [4.367, 0.226, 10.705], [0.903, 4.354, 10.736], [0.014, 8.694, 10.774], [3.435, 4.353, 10.724], [0.014, 0.012, 10.769], [2.195, 8.56, 12.339], [6.534, 8.722, 12.305], [2.193, 0.142, 12.332], [6.534, 13.059, 12.303], [4.27, 10.891, 12.803], [4.583, 4.358, 13.137], [8.534, 4.362, 13.181], [8.678, 1.33, 14.261], [8.675, 7.388, 14.277], [4.439, 1.39, 14.27], [4.444, 7.326, 14.283], [2.209, 4.371, 14.368], [2.232, 8.879, 16.038], [6.544, 8.868, 16.241], [2.232, 12.903, 16.023], [2.202, 2.325, 16.264], [6.557, 2.278, 16.348], [6.545, 12.909, 16.218], [2.202, 6.387, 16.281], [6.557, 6.427, 16.37], [8.746, 10.889, 16.453], [8.684, 4.353, 16.644], [4.437, 4.353, 16.666], [4.388, 10.889, 16.7], [4.378, 7.617, 18.393], [4.372, 1.084, 18.364], [0.028, 7.617, 18.374], [0.029, 1.081, 18.34], [6.582, 9.691, 18.668], [6.562, 3.11, 18.741], [2.186, 9.676, 18.58], [2.199, 3.132, 18.643], [6.57, 12.116, 18.668], [6.563, 5.584, 18.771], [2.184, 12.109, 18.574], [2.202, 5.567, 18.658], [4.362, 10.911, 20.636], [4.366, 4.32, 20.681], [0.041, 10.915, 20.612], [0.034, 4.319, 20.689], [6.566, 8.09, 20.683], [6.571, 0.71, 20.682], [2.196, 8.136, 20.667], [2.196, 0.607, 20.665], [6.573, 12.094, 22.612], [6.543, 5.607, 22.64], [2.173, 12.082, 22.63], [2.209, 5.608, 22.636], [6.576, 9.734, 22.619], [6.544, 3.096, 22.676], [2.173, 9.726, 22.626], [2.206, 3.095, 22.67], [4.374, 0.993, 23.05], [4.376, 7.721, 23.016], [0.019, 1.029, 23.06], [0.016, 7.68, 23.014]]}, "structure_relaxed_in_r2scan": {"lattice_angstrom": [[8.716, 0.0, 0.0], [0.0, 13.075, 0.0], [4.37, -0.029, 40.576]], "species": ["Yb", "Yb", "Ge", "Ge", "Ge", "Ge", "Ge", "Ge", "Ge", "Ge", "Yb", "Yb", "Yb", "Yb", "Yb", "Yb", "Ge", "Sb", "Sb", "Sb", "Sb", "Sb", "Sb", "Al", "Al", "Al", "Al", "Al", "Al", "Sb", "Sb", "Sb", "Sb", "Sb", "Sb", "Ga", "Ga", "Ga", "Ga", "Ga", "Ga", "Sb", "Sb", "Sb", "Sb", "Sb", "Sb", "Al", "Al", "Al", "Al", "Al", "Al", "Sb", "Sb", "Sb", "Sb", "Sb", "Sb", "Ga", "Ga", "Ga", "Ga", "Ga", "Ga", "Sb", "Sb", "Sb", "Sb", "Sb", "Sb", "Al", "Al", "Al", "Al", "Al", "Al", "Sb", "Sb", "Sb", "Sb", "Sb", "Sb", "Ga", "Ga", "Ga", "Ga", "Ga", "Ga", "Sb", "Sb", "Sb", "Sb", "Sb", "Sb", "Al", "Al", "Al", "Al", "Al", "Al", "Sb", "Sb", "Sb", "Sb", "Sb", "Sb", "Ga", "Ga", "Ga", "Ga", "Ga", "Ga", "Sb", "Sb", "Sb", "Sb", "Yb", "Sb", "Sb", "Yb", "Yb", "Yb", "Yb", "Ge", "Ge", "Ge", "Ge", "Ge", "Ge", "Ge", "Ge", "Ge", "Yb", "Yb", "Yb", "Yb", "Yb", "Yb", "Yb", "Yb", "Ge", "Ge", "Ge", "Ge", "Ge", "Ge", "Ge", "Ge", "Yb", "Yb", "Yb", "Yb", "Ge", "Ge", "Ge", "Ge", "Ge", "Ge", "Ge", "Ge", "Ge", "Ge", "Ge", "Ge", "Yb", "Yb", "Yb", "Yb"], "cartesian_positions_angstrom": [[0.005, 4.385, -16.436], [4.382, 4.388, -16.457], [2.193, 12.759, -15.816], [6.548, 12.763, -15.801], [6.597, 6.512, -15.882], [2.141, 6.512, -15.867], [6.595, 2.258, -15.871], [2.142, 2.257, -15.856], [6.547, 9.081, -15.8], [2.192, 9.086, -15.812], [0.01, 10.917, -14.302], [4.371, 10.927, -14.334], [4.373, 1.483, -14.015], [4.374, 7.288, -14.026], [0.003, 6.859, -13.691], [0.002, 1.888, -13.694], [4.336, 4.383, -13.634], [2.157, 13.006, -12.456], [6.572, 13.006, -12.443], [2.154, 8.812, -12.452], [6.576, 8.813, -12.441], [6.704, 4.371, -12.375], [1.988, 4.371, -12.362], [2.163, 2.131, -10.798], [6.55, 2.135, -10.797], [6.551, 6.606, -10.797], [2.163, 6.609, -10.797], [2.174, 10.908, -10.784], [6.548, 10.908, -10.775], [4.356, 2.18, -9.262], [-0.001, 2.157, -9.222], [4.357, 6.549, -9.263], [-0.001, 6.572, -9.221], [4.359, 10.902, -9.242], [0.004, 10.903, -9.224], [-0.0, -0.008, -7.68], [8.717, 4.364, -7.704], [8.716, 8.736, -7.68], [4.358, 0.005, -7.703], [4.357, 4.364, -7.712], [4.358, 8.722, -7.703], [6.537, 13.075, -6.152], [6.537, 4.358, -6.152], [6.537, 8.716, -6.152], [2.179, 0.0, -6.152], [2.179, 4.358, -6.152], [2.179, 8.716, -6.152], [6.537, 10.896, -4.608], [6.537, 2.179, -4.608], [6.537, 6.537, -4.608], [2.179, 10.896, -4.608], [2.179, 2.179, -4.608], [2.179, 6.537, -4.608], [0.0, 10.896, -3.064], [8.716, 2.179, -3.064], [8.716, 6.537, -3.064], [4.358, 10.896, -3.064], [4.358, 2.179, -3.064], [4.358, 6.537, -3.064], [0.0, 0.0, -1.532], [8.716, 4.358, -1.532], [8.716, 8.716, -1.532], [4.358, 0.0, -1.532], [4.358, 4.358, -1.532], [4.358, 8.716, -1.532], [6.537, 13.075, 0.0], [6.537, 4.358, 0.0], [6.537, 8.716, 0.0], [2.179, 0.0, 0.0], [2.179, 4.358, 0.0], [2.179, 8.716, 0.0], [6.537, 10.896, 1.544], [6.537, 2.179, 1.544], [6.537, 6.537, 1.544], [2.179, 10.896, 1.544], [2.179, 2.179, 1.544], [2.179, 6.537, 1.544], [0.0, 10.896, 3.088], [8.716, 2.179, 3.088], [8.716, 6.537, 3.088], [4.358, 10.896, 3.088], [4.358, 2.179, 3.088], [4.358, 6.537, 3.088], [0.0, 0.0, 4.62], [8.716, 4.358, 4.62], [8.716, 8.716, 4.62], [4.358, 0.0, 4.62], [4.358, 4.358, 4.62], [4.358, 8.716, 4.62], [6.537, 13.075, 6.152], [6.537, 4.358, 6.152], [6.537, 8.716, 6.152], [2.179, 0.0, 6.152], [2.179, 4.358, 6.152], [2.179, 8.716, 6.152], [6.546, 10.895, 7.749], [6.579, 2.207, 7.736], [6.579, 6.509, 7.736], [2.171, 10.895, 7.739], [2.142, 2.159, 7.696], [2.142, 6.558, 7.695], [4.333, 6.37, 9.206], [4.333, 2.344, 9.206], [0.007, 10.894, 9.338], [0.029, 6.49, 9.34], [0.028, 2.226, 9.34], [4.351, 10.894, 9.331], [4.36, 8.461, 10.737], [4.36, 0.252, 10.737], [0.9, 4.357, 10.797], [0.014, 8.694, 10.863], [3.427, 4.357, 10.807], [0.014, 0.02, 10.862], [2.224, 8.582, 12.439], [6.502, 8.665, 12.419], [2.224, 0.129, 12.438], [6.502, 13.12, 12.418], [4.305, 10.893, 12.6], [4.558, 4.355, 13.245], [8.576, 4.356, 13.278], [8.689, 1.341, 14.316], [8.688, 7.369, 14.318], [4.419, 1.386, 14.338], [4.42, 7.323, 14.34], [2.217, 4.358, 14.509], [2.225, 8.951, 16.005], [6.55, 8.891, 16.153], [2.224, 12.835, 16.008], [2.198, 2.329, 16.284], [6.557, 2.321, 16.302], [6.55, 12.893, 16.156], [2.199, 6.383, 16.288], [6.557, 6.388, 16.309], [8.725, 10.893, 16.586], [8.704, 4.356, 16.698], [4.414, 4.356, 16.729], [4.407, 10.894, 16.72], [4.374, 7.628, 18.212], [4.373, 1.086, 18.208], [0.032, 7.629, 18.209], [0.032, 1.084, 18.207], [6.569, 9.645, 18.587], [6.565, 3.059, 18.733], [2.198, 9.647, 18.502], [2.202, 3.081, 18.716], [6.567, 12.152, 18.595], [6.565, 5.659, 18.748], [2.197, 12.144, 18.506], [2.202, 5.634, 18.723], [4.362, 10.896, 20.468], [4.393, 4.35, 20.515], [0.046, 10.896, 20.439], [0.018, 4.352, 20.523], [6.555, 7.874, 20.525], [6.555, 0.884, 20.526], [2.208, 7.948, 20.528], [2.211, 0.78, 20.529], [6.584, 12.12, 22.315], [6.549, 5.707, 22.3], [2.183, 12.105, 22.349], [2.221, 5.71, 22.276], [6.586, 9.685, 22.325], [6.55, 3.01, 22.319], [2.181, 9.69, 22.352], [2.222, 3.004, 22.289], [4.38, 0.942, 22.874], [4.381, 7.773, 22.87], [0.027, 0.98, 22.85], [0.024, 7.734, 22.844]]}}], "notes_on_the_results": {"notes": ["in cell 1 the two interfaces together are rich in the semiconductor's anions, as the search could choose among a face's endings and add atoms; a real contact with fewer to draw on could have another barrier", "the search could add or remove atoms at the chemical potentials given, as if from a reservoir, and the interface energy includes what that gained; had the two crystals been their only source, with pure elements left over or the alloy's proportions shifted, the same cells would give 0.65 J/m², or less if those elements reacted in turn", "the learned potential has this contact's own cell up to 6% from r²SCAN's, so its choice of cells is less sure", "along (001) this ordered alloy is a stack of pure planes, and the search tried only three of each face's four endings, so which parent compound's layer meets the contact, and a surplus of up to a plane, may come from that limit or from only a slight preference"]}, "run_times": ["structure search with the learned potential PET-MAD (169 atoms): 629 s on 16 vCPUs (AMD EPYC).", "r²SCAN relaxation in our DFT code (169 atoms): 2,023 s on 60 vCPUs (Intel Xeon).", "r²SCAN single point in our DFT code (169 atoms): 1,075 s on 60 vCPUs (Intel Xeon).", "r²SCAN relaxation of the bulk contact, strained and unstrained, in our DFT code (8 atoms): 115 s on 4 vCPUs (AMD EPYC)."]}